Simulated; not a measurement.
{"property": "capture of carriers at a defect's level", "host": "Hf₀.₅Zr₀.₅O₂ in hafnia's polar orthorhombic form, with Hf and Zr in alternate (001) planes", "formula": "HfZrO4", "space_group": "Pc", "defect": "Al on a site of Zr next to Sc on a site of Hf", "symbol": "Al_Zr–Sc_Hf", "level": "(+1/0)", "series": ["Capture at the levels of Al_Zr–Sc_Hf in Hf₀.₅Zr₀.₅O₂ in hafnia's polar orthorhombic form, with Hf and Zr in alternate (001) planes", "Capture at the (+1/0) level of Al_Zr in Hf₀.₅Zr₀.₅O₂ in hafnia's polar orthorhombic form, with Hf and Zr in alternate (001) planes, alone and with a neighbouring defect", "Capture at the (+1/0) level of Sc_Hf in Hf₀.₅Zr₀.₅O₂ in hafnia's polar orthorhombic form, with Hf and Zr in alternate (001) planes, alone and with a neighbouring defect"], "method": "Every value is calculated by DFT, and not measured, in our plane-wave PAW DFT code. Each is under its method's name: the screened hybrid HSE06; DD-r²SCAN, which is r²SCAN with a share of 1/ε∞ = 0.205 of unscreened exact exchange; the middle-range hybrid HISS; or plain r²SCAN, whose gap is too narrow. The cell has 144 sites, on r²SCAN's lattice, with one mean-value k-point and smooth cutoffs centred on 510 eV (HSE06 and HISS) and 540 eV (DD-r²SCAN and r²SCAN). Each charge's start came from a search of many sites, shapes and spins in r²SCAN and HSE06, on an earlier build. HSE06 relaxed those starts. To find two states that a downhill path joins, one charge's structure is then given the other charge and relaxed. Each method relaxed both states at those spins, and followed each along the line through the minima, with closed shells kept unpolarised. Lower electronic states were searched for at both minima's structures, and not at the other points. The points take a looser SCF tolerance than the default, which moved a test's energy by under 0.2 meV. Where the carrier leaves its orbital on the defect, the difference of the two curves is extended as a straight line. Levels have Kumagai and Oba's correction (Phys. Rev. B 89, 195205), and count from that method's own band edges. The ions beyond the cell are added, as a second vibration that a point charge displaces, to the relaxation energies, Huang–Rhys factors, light, barriers and cross-sections. Cross-sections follow Alkauskas, Yan and Van de Walle (Phys. Rev. B 90, 075202), on each method's anharmonic curves. All take HSE06's electron–phonon coupling with the bands within 26 meV of the edge, uncorrected for the cell's charge, and a point charge's Sommerfeld factor at HSE06's harmonic mean mass. That analysis is by our own code. There is no spin–orbit coupling, dispersion term, vibrational entropy or narrowing of the gap by vibrations.", "lab_check": {"result": "This kind missed most of the marks that were set before it was compared with measurements. Only its levels passed. The figures are HSE06's, mostly for Si, Ge and GaN, and no gate oxide or silicon nitride was checked.", "levels": "Passed in HSE06 and DD-r²SCAN, and missed in the other two. 55 of 57 were found, and missed by 0.13 eV on average (10% of the gap), and by up to 0.67. DD-r²SCAN's missed by 0.13, HISS's by 0.18 and r²SCAN's by 0.28. Differences within a host missed by 0.14 eV, which is 90% of their mean size, though those over 0.2 eV had the right sign in 93% of pairs. The only three in oxides (Ga₂O₃ and ZnO) were all about 0.4 eV too shallow (34 to 71% of their depth). HSE06's gaps of GaN and AlN are 8% too narrow, and the other hybrids' 5 to 16% too wide. Oxides' gaps may be further off.", "relaxation_energies": "Missed. 20 were too large by 0.17 eV on average (53% of the measured mean), as an offset and not a factor, and the other hybrids' were larger still. In GaN about 0.07 eV of that comes from how the measured ones are defined. Changes within a host were good to 28%, and those over 0.1 eV had the right sign in 96% of pairs. Ten phonon energies were 37% too low, largely as they leave out the ions beyond the cell.", "light": "Missed. All 16 energies were too low, by 0.45 eV on average (17%; DD-r²SCAN's missed by 12% and HISS's by 11%) and by up to 1.3 in ZnO, though changes over 0.2 eV within a host all had the right sign. Ten widths in GaN were within 11% on average, but their order was unreliable.", "cross_sections": "Missed badly. 30 of 44 got a value. The 16 that release under three times their relaxation energy were off by a median factor of 10, and by up to 10⁵. The other 14 were off by a median factor of about 6,000, and by up to 10¹⁰ or more, nearly all too low, as were all 7 at attractive centres.", "barriers": "Missed. The cross-sections' own had a value for only 11, which missed by 0.02 eV on average, or as much as their size. Of the 16 classical barriers on the curves, 8 were under 0.1 eV, and the rest were 0.12 to 2.3 eV. So a high barrier or a small cross-section here doesn't show that the real capture is slow."}, "known_error": "A random sample, of 69 levels of 25 defects, was repeated in HSE06 in a cell about twice as large, at one k-point. In gaps over 2 eV the levels moved by 0.3% of the gap on average, the relaxation energies by 1.5% of their mean and the barriers by 5% of theirs. In narrower gaps those were 1.3%, 7% and 27%, the last mostly in a few cases. Cross-sections typically moved under twofold, but at worst by over 10⁵ (in Ge). By the later, fuller set of those repeats, about one in nine distances between the minima, and one in seven Huang–Rhys factors, moved by 10% or more. Searching 26 crossings in all coordinates changed their barriers by about 20% of their mean, and lowered 5 by over 0.1 eV. In a small cell, VASP's HSE06 repeated 172 sums of the two relaxation energies to 0.3% of their mean in the wider gaps, and to 0.5% in the narrower. In one more it ended in another electronic state, and was 55% higher. A barrier that rests on an extended curve is rough. Searching 61 defects again, with three times the random moves, found a lower state at 7 of their 183 stable charges (4%).", "definitions": "Q is the mass-weighted distance along the straight line from the higher charge's minimum (x = 0) to the lower's (x = 1). A charge's relaxation energy is its energy at the other's structure above its own minimum. Its phonon energy is from the cell's curvature along Q about that minimum, and its Huang–Rhys factor counts the phonons in its relaxation. A barrier on the curves is the least classical energy at which the two states meet, with the carrier at its band's edge. Tunnelling or a crossing off the line can make a real activation energy far lower, and a repulsive centre's field adds to it. Marcus's is (released − λ)²/4λ, for the mean relaxation energy λ, where the two are within twofold. A capture is inverted if it releases more than the final charge's relaxation energy. Light's energies are vertical ones, between the level and that band's edge. They're given where they lie in the gap and both charges keep the carrier on the defect, and don't show that it glows. A width is at half height, for a Gaussian. It takes one vibration along the line for all those in the cell, and so is narrower than they would give wherever soft and stiff ones both take part. A cross-section is for direct capture by many phonons alone, into one final structure, and is the coefficient over √(3kT/m), with the density-of-states mass. It leaves out capture through excited or hydrogen-like states, other vibrations, Auger capture and light, so a real one can be far larger. The carrier is taken to be in its band, though many oxides trap holes by themselves. A host's atom between the sites, with an empty site beside it, has sometimes just swung aside by about 1 Å, with its bonds whole. A small v is a vacancy.", "notes_with_values_in_HSE06_unless_they_name_another_method": ["In this host HSE06 traps a hole with no defect, about 0.35 eV from its band's edge. So a defect binds one only by as much as its level is deeper than that.", "Some of these results are doubtful; see the notes after them."], "band_gap_eV": {"HSE06": 5.62, "DD-r²SCAN": 6.33, "HISS": 6.49, "r²SCAN": 4.47}, "level_above_valence_band_eV": {"HSE06": 0.69, "DD-r²SCAN": 1.09, "HISS": 1.2, "r²SCAN": 0.08}, "distance_between_the_minima_u½Å": {"HSE06": 2.56, "DD-r²SCAN": 2.67, "HISS": 2.79, "r²SCAN": 1.99}, "longest_move_of_an_atom_Å": {"HSE06": 0.15, "DD-r²SCAN": 0.15, "HISS": 0.16, "r²SCAN": 0.11}, "part_of_each_relaxation_energy_from_ions_beyond_the_cell_eV": 0.29, "states": [{"charge": 1, "net_spin_μB": 1, "structure_in_HSE06": "One O lies between the sites, with 1 O at 1.46 Å, 1 Al at 1.86 Å and 1 Sc at 2.41 Å. One Al lies 0.47 Å from a 7-fold site of Zr, with 6 O at 1.83 to 2.25 Å. One Sc lies on a 7-fold site of Hf, with 7 O at 2.09 to 2.41 Å. A 3-fold site of O is empty, 1.07 Å from the O, 2.45 Å from the Al and 2.21 Å from the Sc.", "relaxation_is_a_rough_one_from_an_extended_curve_in": "HSE06, DD-r²SCAN and r²SCAN", "relaxation_energy_eV": {"HSE06": 1.05, "DD-r²SCAN": 1.18, "HISS": 1.35, "r²SCAN": 0.68}, "phonon_energy_meV": {"HSE06": 33, "DD-r²SCAN": 33, "HISS": 34, "r²SCAN": 29}, "Huang_Rhys_factor": {"HSE06": 27.0, "DD-r²SCAN": 30.0, "HISS": 34.0, "r²SCAN": 17.0}}, {"charge": 0, "net_spin_μB": 0, "structure_in_HSE06": "One Al lies 0.47 Å from a 7-fold site of Zr, with 6 O at 1.83 to 2.24 Å. A 3-fold site of O is empty, 1.03 Å from the O, 2.45 Å from the Al and 2.20 Å from the Sc.", "relaxation_energy_eV": {"HSE06": 1.29, "DD-r²SCAN": 1.37, "HISS": 1.47, "r²SCAN": 0.96}, "phonon_energy_meV": {"HSE06": 37, "DD-r²SCAN": 37, "HISS": 37, "r²SCAN": 39}, "Huang_Rhys_factor": {"HSE06": 30.0, "DD-r²SCAN": 32.0, "HISS": 35.0, "r²SCAN": 21.0}}], "electron_capture": {"reaction": "Al_Zr–Sc_Hf(+1) + e⁻ → Al_Zr–Sc_Hf(0)", "centre": "attractive", "energy_released_eV": {"HSE06": 4.93, "DD-r²SCAN": 5.24, "HISS": 5.3, "r²SCAN": 4.39}, "barrier_on_the_curves_eV": {"HSE06": "over 2.5", "DD-r²SCAN": "over 2.5", "HISS": "over 2.5"}, "Marcus's_barrier_eV": {"HSE06": "over 2.5", "DD-r²SCAN": "over 2.5", "HISS": "over 2.5", "r²SCAN": "over 2.5"}, "emitted_light_eV": {"HSE06": 3.64, "DD-r²SCAN": 3.88, "HISS": 3.83, "r²SCAN": 3.43}, "its_width_at_0_K_eV": {"HSE06": 0.58, "DD-r²SCAN": 0.58, "HISS": 0.6, "r²SCAN": 0.55}, "doubts_on_the_cross_section": "In HSE06 the capture releases over three times its relaxation energy, where one vibration gives far too little, and other routes usually take over. An attractive centre often captures much faster through its hydrogen-like states.", "direct_multiphonon_cross_section_at_300_K_cm²": {"HSE06": "under 1e-24", "DD-r²SCAN": "under 1e-24", "HISS": "under 1e-24", "r²SCAN": "under 1e-24"}, "in_HSE06": {"coupling_eV_per_u½Å": 0.0047, "coupling_taken_at": "Al_Zr–Sc_Hf(+1)", "Sommerfeld_factor_at_300_K": 9.2}}, "hole_capture": {"reaction": "Al_Zr–Sc_Hf(0) + h⁺ → Al_Zr–Sc_Hf(+1)", "centre": "neutral", "energy_released_eV": {"HSE06": 0.69, "DD-r²SCAN": 1.09, "HISS": 1.2, "r²SCAN": 0.08}, "barrier_rests_on_an_extended_curve_in": "HSE06, DD-r²SCAN and r²SCAN", "barrier_on_the_curves_eV": {"HSE06": 0.04, "DD-r²SCAN": 0.0, "HISS": 0.01}, "Marcus's_barrier_eV": {"HSE06": 0.05, "DD-r²SCAN": 0.01, "HISS": 0.01, "r²SCAN": 0.17}, "absorbed_light_that_frees_the_carrier_eV": {"HSE06": 1.98, "DD-r²SCAN": 2.45, "HISS": 2.67, "r²SCAN": 1.04}, "doubts_on_the_cross_section": "A value over 1.7e-14 cm² passes what s-wave scattering allows at 300 K, so it only shows that the capture is very fast.", "direct_multiphonon_cross_section_at_300_K_cm²": {"HSE06": 1.3e-14, "DD-r²SCAN": 4.6e-14, "HISS": 4.4e-14, "r²SCAN": 1.3e-16}, "its_range_among_the_hybrids_in_decades": 0.5, "in_HSE06": {"coupling_eV_per_u½Å": 0.047, "coupling_taken_at": "Al_Zr–Sc_Hf(+1)", "Sommerfeld_factor_at_300_K": 1.0, "coefficient_at_300_K_cm³_per_s": 9.6e-08, "cross_section_cm²": {"150 K": 1.6e-14, "450 K": 1.2e-14}, "its_activation_energy_near_300_K_eV": -0.01}}, "agreement_between_methods": {"the_level_lies": {"in the gap's lower half": "HSE06, DD-r²SCAN, HISS and r²SCAN"}, "the_lower_barrier_on_the_curves_is": {"the hole's": "HSE06, DD-r²SCAN, HISS and r²SCAN"}, "the_electron's_capture_is": {"inverted": "HSE06, DD-r²SCAN, HISS and r²SCAN"}, "the_hole's_capture_is": {"not inverted": "HSE06, DD-r²SCAN, HISS and r²SCAN"}, "range_of_λ_among_the_hybrids_as_percent_of_its_mean": 19}, "atoms_in_HSE06": {"orbital_that_takes_the_carrier": "By Löwdin's projections at x = 0.5 and one k-point, which can make like atoms differ, it has 60% on O9 (mostly p), 9% on O13 (mostly p) and 7% on O11 (mostly p), and 4% on the half of the atoms that is furthest from the defect.", "bonds_and_near_distances_that_change_most_Å_from_+1_to_0": ["Zr1–O9 2.229 → 2.060", "O9–Hf1 2.226 → 2.091", "O15–Zr1 2.204 → 2.323", "O10–Sc1 2.130 → 2.224", "O13–Hf2 2.227 → 2.133", "O9–Sc1 2.123 → 2.042"], "columns": "atom | place at x = 0, in Å from the defect's middle | move to x = 1, in Å | moments at x = 0 and 1, in μB | Bader charges likewise", "nearest_atoms": ["O1 | -0.31 0.17 0.12 | 0.02 -0.03 0.06 | 0.03 0.00 | -0.79 -0.80", "Al1 | -0.41 1.61 1.29 | 0.00 0.00 0.01 | 0.00 0.00 | 2.59 2.58", "Sc1 | 0.09 -1.44 -1.62 | -0.05 0.13 -0.04 | 0.00 0.00 | 2.18 2.19", "O2 | -1.77 0.23 0.14 | 0.01 -0.01 0.02 | 0.00 0.00 | -0.80 -0.81", "O3 | 1.04 2.38 2.11 | 0.00 0.00 0.00 | 0.00 0.00 | -1.50 -1.50", "O4 | -1.52 2.74 2.26 | 0.00 0.00 0.00 | 0.00 0.00 | -1.48 -1.48", "O5 | -0.81 0.42 2.74 | 0.00 0.01 0.03 | 0.00 0.00 | -1.47 -1.47", "O6 | -1.22 2.66 -0.22 | 0.02 -0.01 0.01 | 0.00 0.00 | -1.47 -1.48", "O7 | 1.18 -2.74 -2.85 | -0.02 0.03 0.00 | 0.00 0.00 | -1.38 -1.39", "O9 | -0.85 0.28 -2.43 | -0.02 0.05 -0.03 | 0.74 0.00 | -0.87 -1.35", "O10 | 1.38 -2.47 -0.28 | -0.01 0.03 -0.01 | 0.00 0.00 | -1.40 -1.40", "O11 | 1.73 -0.26 -2.32 | 0.06 0.01 -0.02 | 0.05 0.00 | -1.36 -1.38", "O12 | -1.49 -2.34 -2.88 | -0.03 -0.02 -0.01 | 0.02 0.00 | -1.37 -1.38", "Hf1 | -2.54 1.46 -1.59 | 0.07 -0.06 -0.04 | 0.00 0.00 | 2.77 2.78", "O13 | -3.33 -0.26 -2.34 | -0.10 -0.02 0.02 | 0.08 0.00 | -1.34 -1.38", "Zr1 | -0.18 1.42 -4.23 | -0.04 -0.06 0.10 | 0.00 0.00 | 2.73 2.74", "O14 | 4.46 0.34 -2.35 | 0.02 0.01 0.00 | 0.00 0.00 | -1.38 -1.38", "Hf2 | -5.13 -1.31 -1.58 | -0.01 0.01 -0.01 | 0.00 0.00 | 2.79 2.78", "O15 | 1.39 2.39 -5.43 | 0.01 0.01 0.00 | 0.00 0.00 | -1.39 -1.39"]}, "curves_in_HSE06": {"columns": "x | Q in u½Å | the cell's energy in eV above its own minimum, of Al_Zr–Sc_Hf(+1) | of Al_Zr–Sc_Hf(0). Brackets mark a point that the curve leaves out, as one charge's electrons are changing their state there or before it, and a dash one that wasn't obtained.", "points": ["-1.74 | -4.44 | 2.600 | 6.735", "-1.27 | -3.26 | 1.400 | 4.773", "-0.84 | -2.14 | 0.601 | 3.194", "-0.41 | -1.06 | 0.145 | 1.944", "0.00 | 0.00 | 0.000 | 1.004", "0.25 | 0.64 | 0.052 | 0.576", "0.50 | 1.28 | 0.203 | 0.261", "0.75 | 1.92 | 0.435 | 0.067", "1.00 | 2.56 | (0.695) | 0.000", "1.36 | 3.49 | (0.901) | 0.150", "1.72 | 4.41 | – | 0.614", "2.08 | 5.32 | – | 1.416", "2.43 | 6.23 | – | 2.620"]}, "host_crystal": {"primitive_cell_Å": ["0.0000 5.0511 0.0000", "-0.0077 0.0000 5.0781", "5.2654 0.0000 -0.0080"], "supercell_matrix": [[-2, 1, -1], [1, -2, -1], [-1, -2, 1]], "nearest_image_Å": 12.5, "means_over_directions_in_r²SCAN": {"optical_permittivity": 4.88, "static_permittivity": 23.6, "mean_longitudinal_optical_phonon_meV": 83}, "masses_of_one_band_and_valley_in_HSE06": {"electron": {"density_of_states": 1.8, "harmonic_mean": 1.8}, "hole": {"density_of_states": 2.5, "harmonic_mean": 1.7}}}, "notes_on_the_results": {"notes_with_values_in_HSE06_unless_they_name_another_method": ["The search for starts, in HSE06 or r²SCAN, met a state well under its own lowest Al_Zr–Sc_Hf(+1), at this charge or another, in which the host had rearranged further or another defect had formed. That state wasn't taken as a start.", "When the search's Al_Zr–Sc_Hf(+1), which is 0.28 eV above the lowest, was given an electron, it relaxed to a state 0.48 eV above the lowest Al_Zr–Sc_Hf(0).", "With no defect, this host traps two holes in HSE06 as an O–O bond, and this level is little deeper than that, if at all. "]}, "run_times": ["HSE06 relaxation and search for lower electronic states in our DFT code, 4 runs (144 atoms): 31 to 41 s each on one H100.", "HSE06 in our DFT code: both charges' relaxations, the points of both curves, and the searches for lower electronic states (144 atoms): 210 s on one H100.", "HSE06 relaxation of the perfect supercell, and band edges in the primitive cell, in our DFT code (144 atoms): 24 s on one H200.", "HSE06 electron–phonon couplings with the band edges in our DFT code (144 atoms): 151 s on one H100.", "DD-r²SCAN in our DFT code: both charges' relaxations, the points of both curves, and the searches for lower electronic states (144 atoms): 314 s on one H100.", "DD-r²SCAN relaxation of the perfect supercell, and band edges in the primitive cell, in our DFT code (144 atoms): 24 s on one H200.", "HISS in our DFT code: both charges' relaxations, the points of both curves, and the searches for lower electronic states (144 atoms): 273 s on one H100.", "HISS relaxation of the perfect supercell, and band edges in the primitive cell, in our DFT code (144 atoms): 34 s on one H200.", "r²SCAN in our DFT code: both charges' relaxations, the points of both curves, and the searches for lower electronic states (144 atoms): 974 s on 32 vCPUs (Intel Xeon 6975P-C).", "r²SCAN relaxation of the perfect supercell, and band edges in the primitive cell, in our DFT code (144 atoms): 17 s on 32 vCPUs (AMD EPYC)."]}